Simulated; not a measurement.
{"formula": "YZr3Al8", "space_group": "P3m1", "property": "optical response and colour of a metal", "method": {"name": "r²SCAN", "program": "dft", "known_error": "In our tests on 21 metals, its reflectance near 633 nm missed the measured one by 4 percentage points in the median, but by 19 to 28 in copper, TiN and AuAl₂, and in an earlier test by 38 in VN."}, "notes": ["The spectrum is that of independent particles, without local fields or spin–orbit coupling. The free electrons' damping isn't calculated, but taken as 0.1 eV. The transitions between bands are smeared by 0.1 eV, and their lifetimes, which would smooth peaks and dips, are left out.", "A reflectance is a flat surface's at normal incidence, and the colour is that of its mirror reflection in daylight. They and ε are means over polarisations. The film is free-standing and has that mean ε, and the sunlight is AM1.5G. The sphere is far smaller than the wavelength, and a value for a range is a mean over photon energy.", "The lowest plasmon is taken as the first energy at which ε₁ rises through zero with an ε₂ under 2, or under 5 if that zero is sharp. The strongest peak of energy loss can lie far higher. Over 8 eV ε₁ often grazes zero, so the plasmon can be many eV wide, and another zero could have counted. Its energy hasn't been tested against measurement."], "structure": {"cell": {"a": 5.33, "c": 8.876}, "sites": [["Y", "1a", 0, 0, 0], ["Zr", "1a", 0, 0, 0.3714], ["Zr", "1b", "1/3", "2/3", 0.5001], ["Zr", "1b", "1/3", "2/3", 0.8615], ["Al", "1c", "2/3", "1/3", 0.4359], ["Al", "1c", "2/3", "1/3", 0.9333], ["Al", "3d", 0.4962, 0.5038, 0.1907], ["Al", "3d", 0.8369, 0.1631, 0.6801]], "relaxed_in": "r²SCAN", "starting_structure": "a calculated one from the Alexandria database"}, "values": {"unscreened_plasma_energy_of_free_electrons_eV": 2.42, "polarisation_of_plasmon_and_onset": "none, as they are those of the mean ε", "lowest_plasmon_eV": 15.86, "interband_onset_eV": null, "reflectance_percent": {"450 nm": 54, "550 nm": 55, "633 nm": 55, "650 nm": 55}, "permittivity_at_633_nm": {"ε1": 5.0, "ε2": 26}, "interband_ε2": {"0.5 eV": 58, "0.75 eV": 44, "1 eV": 41, "1.25 eV": 38, "1.5 eV": 29, "2 eV": 26, "3 eV": 20, "5 eV": 11}, "colour_CIELAB": {"L*": 79, "a*": 0, "b*": 1, "C*": 1}, "sunlight_absorbed_by_an_opaque_piece_percent": 42, "daylight_through_a_10_nm_film_percent": 18, "width_of_hyperbolic_range_eV": 0.0, "absorption_of_a_small_sphere_in_water_um2_per_um3": {"400 to 700 nm": 11, "700 to 1350 nm": 4.1}, "mean_interband_ε2_from_800_to_2500_nm": 41}, "ground_state": {"method": "r²SCAN", "program": "dft", "energy_above_hull_meV_per_atom": 24, "magnetic_order": "none"}, "notes_on_the_results": {"notes": ["The mean ε₁ first rises through zero at 0.37 eV, but with an ε₂ of 77 that is too damped to count as a plasmon. The lowest zero that is sharp, or has little loss, is the plasmon at 15.86 eV.", "The mean ε₂ of the transitions between bands is already over 1 at 0.3 eV, the lowest energy that is looked at, so no onset is given. A clear window, in which it stays under 1 just above the plasmon, is looked for only where the plasmon lies under 5 eV.", "The absorption of a small sphere of it in water has no strong, clear peak between 0.5 and 5 eV, but rises to 49 μm² per μm³ by 5 eV. The sphere's plasmon needs ε₁ near −3.5 and a small ε₂.", "From 1.29 eV to 1.67 eV, ε₁ is negative for one polarisation and positive for another, and that is the widest of several such stretches. But to count as hyperbolic it has to be larger in size than ε₂ in both, and no such range is 0.05 eV wide. Within that stretch it comes nearest at 1.44 eV, where ε is 7.3 + 29i across c and −5.9 + 34i along c."]}, "run_times": {"this_property": ["r²SCAN single point with independent-particle optics (12 atoms, 320 k-points, 120 bands, k·p interpolation between the k-points): 68 s on 4 vCPUs (AMD EPYC)."]}}